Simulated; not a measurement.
{"formula": "Y2O2(CN2)", "space_group": "P-3m1", "property": "lattice thermal conductivity", "of": {"temperature_K": 300}, "method": {"name": "the phonons' Boltzmann equation with three-phonon, four-phonon and isotope scattering, and wave-like tunnelling between branches, on forces from r²SCAN", "program": "The DFT code, phono3py 4.13 and FourPhonon 1.3, with our own scripts for the force constants", "known_error": "In our test of r²SCAN near 300 K on 44 crystals that are bonded in three dimensions, it lay typically 13% above single crystals' measured values and 50% above polycrystals', and one in ten was off by a factor of 2."}, "notes": ["The crystal is taken as perfectly ordered, and any mixing of its elements on one kind of site, as in a solid solution, would usually lower the conductivity, and greatly if their masses differ widely.", "The conductivity is a mean over directions, for the perfect lattice as it is at 0 K, whether or not that survives to this temperature.", "The force constants were fitted to the forces in 114 randomly displaced supercells, with Born charges found by perturbation theory with r²SCAN.", "The strongest bonds set the cubic forces' share, which says little of a loosely held atom.", "The carriers' medians are weighted by the heat that each mode carries, and that of the free path needn't be the product of the other two. These medians follow whichever modes still carry the heat, so more scattering can raise them.", "Branches are counted from the lowest at each wavevector.", "The phonons' mesh has 1,575 wavevectors, and a listed mode's share of the heat is that of all its equivalent wavevectors together. The modes nearest Γ also stand for the longer waves that the mesh misses, so their shares, and those of the lowest frequencies, depend on the mesh. The four-phonon rates are sampled at random, so the lifetime and share of a mode that is scattered mostly that way can be far off.", "Tunnelling between branches is in the conductivity, and is left out of the shares of the heat and of the medians.", "The grains' walls are taken to scatter every phonon. The values by axis within one grain have the bulk crystal's tunnelling.", "Wavevectors q are in the reciprocal axes of the conventional cell.", "The remaining notes are on the crystal's structure and ground state.", "The gap in r²SCAN is typically 20 to 30% too narrow, by our tests."], "caution": "Some of these results are doubtful; see the notes after them.", "values": {"conductivity_W_per_m_K": 9.6, "conductivity_by_axis_W_per_m_K": {"a": 11, "b": 11, "c": 6.2}, "isotopically_pure_conductivity_W_per_m_K": 9.6, "conductivity_in_100_nm_grains_W_per_m_K": 7.1, "conductivity_by_axis_within_one_100_nm_grain_W_per_m_K": {"a": 8.5, "b": 8.5, "c": 4.3}, "frequency_below_which_heat_is_carried_in_100_nm_grains_cm-1": {"50%": 118, "90%": 210}, "percent_of_heat_by_the_lowest_three_branches_in_100_nm_grains": 72, "lattice_thermal_diffusivity_mm2_per_s": 4.5, "isochoric_heat_capacity_MJ_per_m3_K": 2.15, "heat_carriers": {"median_free_path_nm": 23, "median_speed_km_per_s": 3.4, "median_lifetime_ps": 6.8, "percent_of_heat_capacity_that_carries_half_the_heat": 3.1}, "frequency_below_which_heat_is_carried_cm-1": {"50%": 100, "90%": 192}, "percent_of_heat_by_frequency_cm-1": {"0 to 50": 21, "50 to 100": 28, "100 to 150": 27, "150 to 200": 14, "200 to 250": 3, "250 to 300": 2, "over 300": 3}, "percent_of_heat_by_branch": {"1": 21, "2": 30, "3": 25, "4": 8, "5": 6, "6": 2, "7 to 21": 7}, "modes_that_carry_the_most_heat": [{"branch": 3, "at": "q = (1/15, 0, 0)", "equivalent_wavevectors": 6, "frequency_cm-1": 47, "speed_km_per_s": 6.7, "lifetime_ps": 28, "percent_of_heat": 4.0}, {"branch": 1, "at": "q = (1/15, 0, 0)", "equivalent_wavevectors": 6, "frequency_cm-1": 13, "speed_km_per_s": 2.6, "lifetime_ps": 92, "percent_of_heat": 2.1}, {"branch": 3, "at": "q = (0, 0, 1/7)", "equivalent_wavevectors": 2, "frequency_cm-1": 44, "speed_km_per_s": 7.5, "lifetime_ps": 38, "percent_of_heat": 2.1}, {"branch": 3, "at": "q = (1/15, 0, 1/7)", "equivalent_wavevectors": 6, "frequency_cm-1": 54, "speed_km_per_s": 5.8, "lifetime_ps": 20, "percent_of_heat": 1.8}, {"branch": 3, "at": "q = (0, 1/15, 1/7)", "equivalent_wavevectors": 6, "frequency_cm-1": 55, "speed_km_per_s": 5.7, "lifetime_ps": 19, "percent_of_heat": 1.7}, {"branch": 2, "at": "q = (1/15, 0, 0)", "equivalent_wavevectors": 6, "frequency_cm-1": 24, "speed_km_per_s": 3.4, "lifetime_ps": 41, "percent_of_heat": 1.5}, {"branch": 3, "at": "q = (1/15, 1/15, 1/7)", "equivalent_wavevectors": 12, "frequency_cm-1": 82, "speed_km_per_s": 5.9, "lifetime_ps": 8.0, "percent_of_heat": 1.3}, {"branch": 2, "at": "q = (0, 1/15, 1/7)", "equivalent_wavevectors": 6, "frequency_cm-1": 34, "speed_km_per_s": 4.0, "lifetime_ps": 29, "percent_of_heat": 1.3}], "heat_capacity_weighted_anharmonic_linewidth_percent_of_frequency": 1.8, "cubic_forces_at_classical_thermal_displacements_percent_of_harmonic": 16, "four_phonon_percent_of_heat_carrying_phonons_scattering": 17, "tunnelling_percent_of_conductivity": 3}, "structure": {"cell": {"a": 3.708, "c": 8.18}, "sites": [["Y", "2d", "1/3", "2/3", 0.3226], ["C", "1a", 0, 0, 0], ["O", "2d", "1/3", "2/3", 0.6033], ["N", "2c", 0, 0, 0.15]], "relaxed_in": "r²SCAN", "starting_structure": "a calculated one from the Materials Project"}, "ground_state": {"method": "r²SCAN", "program": "dft", "energy_above_hull_meV_per_atom": 0, "magnetic_order": "none"}, "notes_on_the_results": {"notes": ["The conductivity would be 28% higher without four-phonon scattering, and 2% lower in the relaxation-time approximation.", "Our own correction for the longest sound waves, which phono3py's mesh samples poorly, gives 7% of the conductivity.", "Tunnelling isn't calculated again for the mean values without four-phonon scattering, with one isotope of each element and in grains, but is held at 0.24 W/(m K).", "By the fitted force constants, the lowest optical mode at Γ is 123 cm⁻¹, moving the atoms mostly perpendicular to c, with 80% of its kinetic energy on Y and 15% on N; and the lowest mode of the waves that double the cell, at A, is 24 cm⁻¹, moving the atoms mostly perpendicular to c, with 74% of its kinetic energy on Y, 13% on O and 13% on N. Under 40 cm⁻¹ the fit can be off by tens of cm⁻¹, and can hide a weak instability.", "A separate calculation of its harmonic spectrum, by frozen waves, found no imaginary mode at its own wavevectors."]}, "run_times": {"this_property": ["Drawing of randomly displaced supercells: 1 s on 4 vCPUs (AMD EPYC).", "r²SCAN single point, 118 runs: from 6 s (21 atoms, 2×2×2 k-mesh) to 27 s (35 atoms, 12 k-points) on 4 vCPUs (AMD EPYC), summing to 25 min.", "r²SCAN DFPT permittivity and Born charges with their ground state (7 atoms, 108 k-points, further k-points of its own for the field's response): 13 s on 4 vCPUs (AMD EPYC).", "phono3py and FourPhonon, phonon Boltzmann transport with three-phonon scattering and randomly sampled four-phonon processes, after a fit of force constants to given forces (7 atoms, 1,575 three-phonon q-points): 4.8 min on 16 vCPUs (AMD EPYC).", "Together these used 3.0 vCPU-hours."]}}